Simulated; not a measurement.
{"formula": "Pb2MoO3F4", "space_group": "Cc", "property": "relaxed structure and formation energy", "method": {"name": "r²SCAN", "program": "dft", "known_error": "On oxides and halides in our tests, it missed measured formation enthalpies by 0.07 eV per atom and volumes by 1% on average. Its competing phases and elements may have used any of our builds. Put on one zero, their energies agreed within 0.13 meV per atom in nine of ten, but about one magnetic run in fifty ended in another state."}, "notes": ["A learned potential took the relaxation's first steps, and DFT finished it. No distortion of lower symmetry was looked for, except any that an order of spins or orbitals brings, so the crystal may be unstable against one.", "The values with spin–orbit coupling rest on a further run, with no atom moved. All the others leave it out. In our tests on four compounds of Pb, formation energies lay 0.12 eV per atom below measured enthalpies on average without the coupling, and 0.03 below with it.", "The hull is built from a list of measured and predicted phases of these elements, in the same method. Most of those were relaxed by a learned potential and then loosely by DFT, which in a few left the potential's cell as it was.", "In our tests the cohesive energies of 22 transition metals missed by 0.4 eV per atom on average, and a compound carries its elements' errors in proportion.", "Without spin–orbit coupling, which lowers free atoms of Tl, Pb, Bi and Po, the cohesive energy is too high.", "A label such as Pb1 counts that element's sites, in the structure's order.", "The formation energy is relative to fcc Pb, bcc Mo, O₂ molecules and F₂ molecules.", "Our list of phases has no other structure of this formula, so none was compared.", "In a wide-gap oxide of Ti, V, Nb, Ta, Mo or W, the gap in r²SCAN is typically 0 to 15% below the measured edge of absorption, by our tests."], "structure": {"cell": {"a": 10.951, "b": 9.355, "c": 7.11, "beta": 126.77}, "sites": [["Pb", "4a", 0, 0.1093, 0], ["Pb", "4a", 0.222, 0.2941, 0.7406], ["Mo", "4a", 0.4112, 0.0366, 0.6003], ["O", "4a", 0.0918, 0.4027, 0.2272], ["O", "4a", 0.3002, 0.1801, 0.4271], ["O", "4a", 0.39, 0.0686, 0.8409], ["F", "4a", 0.0024, 0.3334, 0.7557], ["F", "4a", 0.0238, 0.1353, 0.4404], ["F", "4a", 0.2067, 0.0972, 0.9497], ["F", "4a", 0.3455, 0.4394, 0.0999]], "relaxed_in": "r²SCAN", "before_relaxation": {"source": "a guess, made by putting other elements into another crystal's structure, and relaxing or resizing it with learned potentials", "space_group": "Cc", "cell": {"a": 11.063, "b": 9.29, "c": 7.1, "beta": 126.41}, "sites": [["Pb", "4a", 0, 0.1099, 0], ["Pb", "4a", 0.2166, 0.2989, 0.7385], ["Mo", "4a", 0.4056, 0.0366, 0.5987], ["O", "4a", 0.0844, 0.4036, 0.2245], ["O", "4a", 0.2974, 0.1814, 0.426], ["O", "4a", 0.3845, 0.07, 0.8384], ["F", "4a", 0.0002, 0.3319, 0.7568], ["F", "4a", 0.0262, 0.1359, 0.4469], ["F", "4a", 0.2068, 0.1002, 0.9519], ["F", "4a", 0.3431, 0.4435, 0.1007]]}}, "values": {"formation_energy_eV_per_atom": -2.363, "energy_above_hull_meV_per_atom": 0, "cohesive_energy_eV_per_atom": 4.69, "band_gap_eV": 3.32, "gap_is_direct": true, "least_direct_gap_eV": 3.32, "density_g_per_cm3": 7.22, "volume_Å3_per_atom": 14.59, "magnetic_order": "none", "formation_energy_with_spin_orbit_eV_per_atom": -2.287, "band_gap_with_spin_orbit_eV": 3.28, "least_direct_gap_with_spin_orbit_eV": 3.28, "dimensions_of_bonding": 3, "is_polar": true, "nearest_neighbours_Å": {"Mo–O": 1.71, "Mo–F": 2.12, "Pb–F": 2.32}, "neighbours": {"Pb1": "5 F at 2.32 to 2.73 Å and 2 O at 2.75 and 2.92 Å [1 more F at 2.99 Å]", "Pb2": "5 F at 2.43 to 2.78 Å and 1 O at 2.60 Å [1 more O at 3.02 Å]", "Mo": "4 O at 1.71 to 1.98 Å and 2 F at 2.12 and 2.20 Å [MoO₄F₂ octahedron, uneven bonds, angles 75 to 102°]", "O1": "1 Mo at 1.71 Å", "O2": "1 Mo at 1.73 Å and 2 Pb at 2.75 and 2.92 Å", "O3": "2 Mo at 1.88 and 1.98 Å (139° apart) and 1 Pb at 2.60 Å", "F1 and F3": "1 Mo at 2.12 to 2.20 Å and 2 Pb at 2.43 to 2.73 Å", "F2": "3 Pb (1 at 2.37, 1 at 2.43 and 1 at 2.78 Å, the nearest two 125° apart)", "F4": "3 Pb (1 at 2.32, 1 at 2.46 and 1 at 2.71 Å)"}, "shortest_distances_of_other_pairs_Å": {"Mo–Mo": 3.62, "Pb–Mo": 3.64, "Pb–Pb": 3.83}, "lowest_mixture_of_other_formulas": [{"formula": "PbF2", "space_group": "Fm-3m", "share_of_atoms": 0.6, "formation_energy_eV_per_atom": -2.557, "structure_is_from": "the Materials Project"}, {"formula": "MoO3", "space_group": "P2_1/c", "share_of_atoms": 0.4, "formation_energy_eV_per_atom": -2.069, "structure_is_from": "the Materials Project"}], "energy_above_that_mixture_meV_per_atom": -1}, "notes_on_the_results": {"notes": ["Through its 2 O and 5 F, Pb1 shares edges with 2 Pb, and corners with 6 Pb and 4 Mo. Through its 1 O and 5 F, Pb2 shares edges with 2 Pb and 1 Mo, and corners with 4 Pb (Pb–F–Pb 118 to 135°) and 2 Mo. Through its 4 O and 2 F, Mo shares an edge with 1 Pb, and corners with 6 Pb and 2 Mo (Mo–O–Mo 139°).", "The MoO₃ in the mixture lies 28 meV per atom below a measured form, which is in space group Pnma (COD 9014987).", "The relaxed crystal is itself among the listed phases, one built by analogy with a form of Ba₂MoO₃F₄.", "No moments survive from a start with parallel spins.", "The band gap is direct, at a point near k = (0, 0.46, 0). The conduction bands are as low at the zone-boundary point k = (0.5, 0.5, 0), to within 0.01 eV. Here k is in the reciprocal axes of the conventional cell."]}, "run_times": {"relaxation_and_ground_state": ["The learned potential PET-MAD, first guess at the structure, which DFT may not use (20 atoms): 13 s on 4 vCPUs (AMD EPYC).", "r²SCAN single point, 2 runs (20 atoms): 16 s (24 k-points) and 41 s (36 k-points, spin-polarised) on 4 vCPUs (Intel Xeon).", "r²SCAN single point (20 atoms, 144 k-points): 25 s on 16 vCPUs (Intel Xeon).", "r²SCAN relaxation (20 atoms, 36 k-points, 7 steps): 8 s on 16 vCPUs (AMD EPYC).", "r²SCAN single point with band energies, 2 runs (20 atoms, 32 k-points): 16 s (bands at 40 k-points) and 24 s (bands at 70 k-points) on 16 vCPUs (Intel Xeon).", "r²SCAN single point with band energies (20 atoms, 32 k-points, bands at 9 k-points): 21 s on 4 vCPUs (Intel Xeon).", "r²SCAN+SOC single point with band energies (20 atoms, 24 k-points, bands at 12 k-points): 29 s on 16 vCPUs (Intel Xeon).", "Together these used 33 vCPU-minutes."]}}